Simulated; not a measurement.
{"formula": "CsTl4Sb2", "space_group": "Cmmm", "property": "Bader charges", "method": {"name": "r²SCAN+rVV10, with Bader's analysis of the density", "program": "our DFT code", "known_error": "In our tests on over 100 crystals, our DFT code's and VASP's mean charges of an element differed by 0.01 e in the median, and by about 0.3 e at most, in perchlorates, where our DFT code's match a calculation with all the electrons."}, "notes": ["A Bader charge is not an oxidation state: in a salt it's usually smaller, and in an alloy it also counts how the atoms share the space.", "Our own script averages the atoms' charges, and gives any maximum of the density on a bond between two like atoms of a non-metal or metalloid to those atoms.", "Electrons between the atoms, as in an electride, count as an atom's unless the density has a maximum there.", "The values leave out spin–orbit coupling."], "values": {"mean_charges_e": {"Cs": 0.69, "Tl": 0.09, "Sb": -0.54}, "mean_basin_volumes_Å3": {"Cs": 37.0, "Tl": 32.4, "Sb": 38.6}}, "structure": {"cell": {"a": 5.138, "b": 18.565, "c": 5.111}, "sites": [["Cs", "2a", 0, 0, 0], ["Tl", "4i", 0, 0.3172, 0], ["Tl", "4j", 0, 0.1828, 0.5], ["Sb", "4j", 0, 0.4222, 0.5]], "relaxed_in": "r²SCAN+rVV10", "starting_structure": "a calculated one from the Alexandria database"}, "ground_state": {"method": "r²SCAN+rVV10", "program": "our DFT code", "energy_above_hull_meV_per_atom": 29, "magnetic_order": "none"}, "run_times": {"this_property": ["Our DFT code, r²SCAN+rVV10 single point with Bader charges (7 atoms, 384 k-points): 39 s on 4 vCPUs (Intel Xeon)."]}}